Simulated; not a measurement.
{"formula": "CoPdSb", "space_group": "P4/nmm", "property": "Mössbauer parameters", "of": {"nucleus": "121Sb"}, "method": {"name": "r²SCAN", "program": "dft", "known_error": "In our tests its isomer shifts missed 16 measured ones by 0.5 mm/s on average, and its quadrupole couplings missed 83 measured ones of various elements, three of them Sb's, by 10% in the median."}, "notes": ["The parameters are for atoms at rest. Velocities are for the γ ray of 37.13 keV. The coupling is eQVzz, for the ground level's tabulated quadrupole moment Q of −543 mb (Stone, IAEA, INDC(NDS)-0833, 2021).", "The isomer shift is against InSb, from the density at the nucleus by a straight line that is fitted to the measured shifts of 16 sites. In our tests that line put InSb itself at +0.47 mm/s, and not at zero. How well it ranks similar crystals hasn't been tested.", "Spin–orbit coupling is left out, which can move the gradients at and beside Sb. In our tests it moved some heavy elements' by next to nothing, and Bi's in Bi₂Se₃ by over half.", "The remaining notes are on the crystal's structure and ground state.", "r²SCAN puts the magnetic metals Cr, Fe and Co too low in energy beside many of their compounds, so one that has been made can seem unstable, most of all where that element is among its competing phases."], "structure": {"origin_choice": 2, "cell": {"a": 3.894, "c": 6.322}, "sites": [["Co", "2a", 0.75, 0.25, 0], ["Pd", "2c", 0.25, 0.25, 0.3354], ["Sb", "2c", 0.25, 0.25, 0.7537]], "relaxed_in": "r²SCAN", "starting_structure": "a calculated one from the Alexandria database"}, "values": {"sites": {"Sb": {"isomer_shift_mm_per_s": 1.87, "quadrupole_coupling_mm_per_s": 3.36, "Vzz_1e21_V_per_m2": -7.67, "asymmetry": 0, "Vzz_axis": "along c (towards a neighbouring Pd)"}}}, "ground_state": {"method": "r²SCAN", "program": "dft", "energy_above_hull_meV_per_atom": 183, "magnetic_order": "none"}, "notes_on_the_results": {"notes": ["By Löwdin's projections, Sb's valence shell holds 1.58 s and 3.47 p electrons, of which the p orbital along the axis of Vzz holds 1.21 electrons, and the two across it 1.13 each on average. These counts move charge from anions to cations, so they compare only between sites with like neighbours, and to about 0.03 electron. In our tests an imbalance of under 0.2 electron followed the gradient poorly. In a few test crystals an s electron was worth about −19 mm/s of shift, and a p electron +1."]}, "run_times": {"this_property": ["r²SCAN single point with electric field gradients (6 atoms, 4,050 k-points): 11 s on 16 vCPUs (AMD EPYC).", "r²SCAN single point with electric field gradients (6 atoms, 1,792 k-points): 22 s on 4 vCPUs (AMD EPYC).", "r²SCAN single point (6 atoms, 968 k-points): 12 s on 4 vCPUs (AMD EPYC).", "Together these used 5.2 vCPU-minutes."]}}